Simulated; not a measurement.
{"formula": "MgPaUO6", "space_group": "P-31c", "property": "magnetic ground state among collinear orders", "method": {"name": "r²SCAN", "program": "dft", "known_error": "On compounds of Ce, Yb and the actinides in our tests, it told rightly whether a magnet has a net moment or is an antiferromagnet in 29 of 41, and gave moments to 30 of 43 that have no magnetic order. Its competing phases and elements may have used any of our builds. Put on one zero, their energies agreed within 0.13 meV per atom in nine of ten, but about one magnetic run in fifty ended in another state."}, "notes": ["The moments are spins alone, and a site's is that within a sphere whose radius is about 0.4 of its atom's shortest bond.", "The values with spin–orbit coupling rest on a further run, with no atom moved and the spins started along c. All the others leave it out. A small change in an actinide's spin doesn't show that the coupling matters little.", "Few compounds of Pa have been made, so a missing competing phase is likelier than usual.", "A partly filled 5f shell has several states in r²SCAN, and a calculation can end in one that is up to 0.1 eV per atom above the lowest, with another gap and another ranking of the magnetic orders.", "The moments on uranium are the spins alone, without the orbital moment, which opposes the spin and is usually as large or larger. The real moments on uranium, and their order, may be quite different, or they may vanish.", "r²SCAN puts the filled 5f levels of uranium too high and the empty ones too low, so the real gap may be much wider than r²SCAN's, as it was by 1.5 to 2 eV in our tests of three dioxides.", "With spin–orbit coupling a gap in r²SCAN is usually too narrow, so it needn't be nearer the real one than the gap without."], "caution": "Some of these results are doubtful; see the notes after them.", "structure": {"cell": {"a": 5.405, "c": 9.636}, "sites": [["Mg", "2c", "1/3", "2/3", 0.25], ["Pa", "2b", 0, 0, 0], ["U", "2d", "2/3", "1/3", 0.25], ["O", "12i", 0.0054, 0.3359, 0.1315]], "relaxed_in": "r²SCAN", "starting_structure": "a calculated one from the Alexandria database"}, "values": {"magnetic_order": "ferromagnetic", "kind_of_order_is_decided_in_this_method": false, "net_moment_μB_per_formula_unit": 1.0, "magnetisation_T": 0.096, "site_moments_μB": {"U": 0.9}, "with_spin_orbit": {"sizes_of_spin_moments_μB": {"U": 0.83}, "net_spin_moment_μB_per_formula_unit": 0.94}, "without_it_on_the_same_k_points": {"sizes_of_spin_moments_μB": {"U": 0.9}, "net_spin_moment_μB_per_formula_unit": 1.0}, "list_of_orders": [{"order": "spins opposed in none of the U–U pairs at 5.40 Å and all at 5.74 Å", "energy_meV_per_magnetic_atom": -0.1}, {"order": "spins opposed in none of the U–U pairs at 5.40 Å and half at 5.74 Å", "energy_meV_per_magnetic_atom": 0.0}, {"order": "parallel spins", "energy_meV_per_magnetic_atom": 0}, {"order": "spins opposed in 2/3 of the U–U pairs at 5.40 Å and 2/3 at 5.74 Å", "energy_meV_per_magnetic_atom": 0.6}]}, "ground_state": {"method": "r²SCAN", "program": "dft", "energy_above_hull_meV_per_atom": 38}, "notes_on_the_results": {"notes": ["By their coarse meshes of k-points, the list's energies can be several meV off.", "The lowest orders that were compared lie within 1 meV per magnetic atom of each other, so in this method the crystal would order only below about 10 K, if at all, unless other pairs of spins couple more strongly.", "The magnetic order is undecided, since the lowest states are too close to rank with confidence. One of them has opposed spins and no net moment, and the values are for another.", "No state is clearly lower than this one, of those found from seven collinear starts. The list's distances and energies, per U, are from rougher runs with fewer k-points, on the structure relaxed from parallel spins. With the full k-points, and relaxed only where that promised a gain, the best other state lies 0.1 meV per U lower. That is so slight that parallel spins are shown by convention. The list leaves out further states, from +0.6 up."]}}